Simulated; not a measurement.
{"formula": "LiTbSe2", "space_group": "R-3m", "property": "band gap", "method": {"name": "HSE06, without phonons or spin–orbit coupling", "program": "our DFT code", "known_error": "In our tests on six semiconductors with 4f electrons in the core, HSE06's gap was narrower than the measured one, mostly an edge of absorption, by 0.35 eV on average and by up to 0.6."}, "notes": ["Real 4f levels can lie within the gap, and absorb light below it.", "Coordinates of k are in the reciprocal axes of the conventional cell.", "The remaining notes are on the crystal's structure and ground state.", "Tb is calculated as trivalent, with its 4f electrons held in the core, so their moment and levels are left out. Its PAW file is pslibrary's, regenerated with an added f projector that was set by agreement with VASP."], "caution": "The crystal's structure or ground state is in some doubt; see the notes after the results.", "values": {"band_gap_eV": 2.3, "gap_type": "indirect", "valence_top_at": "Γ", "conduction_bottom_at": "zone-boundary point k = (0, 0.5, 1)", "least_direct_gap_eV": 3.52, "least_direct_gap_at": "zone-boundary point k = (0, 0.5, 1)"}, "structure": {"cell": {"a": 4.074, "c": 19.484}, "sites": [["Li", "3a", 0, 0, 0], ["Tb", "3b", 0, 0, 0.5], ["Se", "6c", 0, 0, 0.2507]], "relaxed_in": "r²SCAN", "starting_structure": "a calculated one from the Materials Project"}, "ground_state": {"method": "r²SCAN", "program": "our DFT code", "energy_above_hull_meV_per_atom": 0, "band_gap_eV": 1.91, "magnetic_order_without_4f_moments": "none"}, "notes_on_the_results": {"notes": ["The remaining notes are on the crystal's structure and ground state.", "Learned potentials relaxed some other structures of this formula and put them higher, and DFT didn't calculate them, so one may still be lower."]}, "run_times": {"this_property": ["Our DFT code, HSE06 single point with band energies (4 atoms, 108 k-points, bands at 3 k-points): 21 s on 16 vCPUs (Intel Xeon)."]}}